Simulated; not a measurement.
{"formula": "Ba2CuAu", "space_group": "Pmc2_1", "property": "electric field gradients and quadrupole couplings", "method": {"name": "r²SCAN", "program": "dft", "known_error": "These runs use's own PAW data, which differ from the ground state's."}, "notes": ["The gradients are for atoms at rest. Vzz is the tensor's principal value of largest size. A coupling is the size of eQVzz/h, for the isotope's tabulated quadrupole moment Q (Stone, IAEA, INDC(NDS)-0833, 2021). A site's number counts its element's sites in the structure's order.", "Spin–orbit coupling is left out, which can move the gradients at and beside Au. In our tests it moved some heavy elements' by next to nothing, and Bi's in Bi₂Se₃ by over half."], "caution": "Some of these results are doubtful; see the notes after them.", "structure": {"cell": {"a": 4.703, "b": 6.47, "c": 8.639}, "sites": [["Ba", "2a", 0, 0.1232, 0], ["Ba", "2b", 0.5, 0.3753, 0.3609], ["Cu", "2a", 0, 0.3445, 0.6512], ["Au", "2b", 0.5, 0.1472, 0.7117]], "relaxed_in": "r²SCAN", "starting_structure": "a calculated one from the Open Quantum Materials Database"}, "values": {"sites": {"Ba1": {"Vzz_1e21_V_per_m2": -7.56, "asymmetry": 0.97, "isotope": "137Ba", "quadrupole_coupling_size_MHz": 43.2, "highest_NQR_line_MHz": 24.7}, "Ba2": {"Vzz_1e21_V_per_m2": -8.37, "asymmetry": 0.35, "isotope": "137Ba", "quadrupole_coupling_size_MHz": 47.8, "highest_NQR_line_MHz": 24.4}, "Cu": {"Vzz_1e21_V_per_m2": 4.05, "asymmetry": 0.84, "isotope": "63Cu", "quadrupole_coupling_size_MHz": 21.5, "highest_NQR_line_MHz": 12.0}, "Au": {"Vzz_1e21_V_per_m2": 19.2, "asymmetry": 0.72, "Vzz_axis": "at 90° to its shortest bond (to Cu)", "isotope": "197Au", "quadrupole_coupling_size_MHz": 254, "highest_NQR_line_MHz": 137}}}, "ground_state": {"method": "r²SCAN", "program": "dft", "energy_above_hull_meV_per_atom": 33, "magnetic_order": "none"}, "notes_on_the_results": {"notes": ["By Löwdin's projections in the DFT code, Au's d orbitals hold 9.71 electrons, and dxy + dx²−y² − (dxz + dyz)/2 − dz² is 0.00, with z along the axis of Vzz. These counts move charge from anions to cations, so they compare only between sites with like neighbours, and to about 0.03 electron. A positive imbalance makes Vzz more positive, but uneven p orbitals, which aren't counted, often outweigh it.", "The gradient at Au is less sure than the known error says. Those of linear gold(I) were 11 to 38% too small, and those of square-planar gold(III) up to 1.9 mm/s off, most of all where the measured one is near zero.", "At Ba1, Ba2 and Cu, a coarser mesh of k-points may change the gradient by up to a quarter, or by 0.04 × 10²¹ V/m² where it is small.", "Where the asymmetry is near 1, Vzz's sign and axis say little."]}, "run_times": {"this_property": ["r²SCAN single point with electric field gradients (8 atoms, 1,512 k-points): 4.8 min on 4 vCPUs (Intel Xeon).", "r²SCAN single point with electric field gradients on a coarser k-mesh as a check (8 atoms, 700 k-points): 76 s on 4 vCPUs (Intel Xeon).", "r²SCAN single point (8 atoms, 360 k-points): 62 s on 4 vCPUs (AMD EPYC).", "Together these used 28 vCPU-minutes."]}}